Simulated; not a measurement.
{"formula": "CaInAs", "space_group": "P4/nmm", "property": "Bader charges", "method": {"name": "r²SCAN+rVV10, with Bader's analysis of the density", "program": "our DFT code", "known_error": "In our tests on over 100 crystals, our DFT code's and VASP's mean charges of an element differed by 0.01 e in the median, and by about 0.3 e at most, in perchlorates, where our DFT code's match a calculation with all the electrons."}, "notes": ["A Bader charge is not an oxidation state: in a salt it's usually smaller, and in an alloy it also counts how the atoms share the space.", "Our own script averages the atoms' charges, and gives any maximum of the density on a bond between two like atoms of a non-metal or metalloid to those atoms.", "Electrons between the atoms, as in an electride, count as an atom's unless the density has a maximum there."], "structure": {"origin_choice": 2, "cell": {"a": 4.184, "c": 9.183}, "sites": [["Ca", "2c", 0.25, 0.25, 0.1583], ["In", "2c", 0.25, 0.25, 0.5586], ["As", "2c", 0.25, 0.25, 0.8356]], "relaxed_in": "r²SCAN+rVV10", "starting_structure": "a calculated one from the Alexandria database"}, "values": {"mean_charges_e": {"Ca": 1.43, "In": 0.09, "As": -1.52}, "mean_basin_volumes_Å3": {"Ca": 14.5, "In": 29.4, "As": 36.5}}, "ground_state": {"method": "r²SCAN+rVV10", "program": "our DFT code", "energy_above_hull_meV_per_atom": 57, "magnetic_order": "none"}, "run_times": {"this_property": ["Our DFT code, r²SCAN+rVV10 single point with Bader charges (6 atoms, 576 k-points): 18 s on 4 vCPUs (AMD EPYC)."]}}